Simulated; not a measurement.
{"step": "CH2C* → CH2* + C*", "face": "hexagonal MoSi₂(10-11)", "about": "Part of a network of reactions for the thermal atomic layer deposition of MoSi2 on itself. The slab was cut from the crystal at rev-vdW-DF2's lattice (a = 4.612, c = 6.600 Å), and is 6.8 Å thick, with its lowest 45% of atoms held and Si outermost. In rev-vdW-DF2 it had the lowest surface energy, by only 0.7%, of 24 endings of 6 low-index faces that aren't polar, each in its smallest cell, at chemical potentials midway between those of the film's equilibria with its two neighbouring solids. In rev-vdW-DF2's tests of this slab with Cl, CO and an adatom, a finer k-mesh than the energies' moved an energy of adsorption by up to 0.02 eV (1.5%), a wider cell (where the site was the same) by 0.02 eV (1.3%), and more held layers by 0.03 eV (2.0%), where the percentages are of those energies' mean size. The solid MoSi2 of a cycle's reactions is the usual form, against which this one's static energy is +0.028 eV an atom in rev-vdW-DF2. The film is taken to be this form of the crystal, though it may grow in another, or be amorphous.", "method": "Plane-wave PAW DFT in our DFT code. rev-vdW-DF2 made the structures and vibrations, from starts that learned potentials proposed, and r²SCAN+rVV10, optB88-vdW and RPBE are single points on those structures. optB88-vdW is close kin to rev-vdW-DF2, so their agreement shows little, and RPBE has no dispersion, so it binds large fragments too weakly. A star marks what is adsorbed. Each fragment is alone in its cell on a clean face, where a film that grows is crowded and rough. Energies are electronic, with no zero-point energy unless they say so. The slab is Mo18Si42, with its lowest 27 atoms held, in a cell of 1.07 nm² by 22.5 Å, with a dipole correction. Its k-mesh is 2×2 shifted for structures and 3×3 for energies, which are extrapolated from a Gaussian smearing of 0.2 eV. Each energy had a search for lower electronic states. rev-vdW-DF2's also tested for a magnet, and the other methods have spin only where it found one. Wavenumbers are with the slab held still, so by the reduced mass the stretch of a bond to one of its atoms is too low, by up to about half where that atom is much the lighter. Reactants and products are each at their lowest found, and apart, from runs that aren't among those timed here. Atoms count as bonded within 1.22 times the sum of their covalent radii plus 0.1 Å, and hollows of different stacking aren't told apart.", "search": "The learned potential PET-MAD began 18 scans and 40 guesses with the bonds half made, and refined the lowest, which it also tried at 24 other places. Another learned potential climbed from 32 copies of the lowest tops. DFT tried 2 of the lowest paths, and a lower one may exist. Moves between sites and conformers are taken to be faster than the step. One calculator jumped between all these structures, which is the likely cause of any warning on its trajectory's energy.", "known_errors": ["Against 15 barriers of small molecules on Ru, Rh, Ir and NiAl, derived from measurements (three are those of functionals that match molecular beams, one of them RPBE), the mean absolute error was 0.41 eV (46% of the mean size) in rev-vdW-DF2, 0.50 (55%) in r²SCAN+rVV10, 0.35 (39%) in optB88-vdW and 0.16 (18%) in RPBE. On average rev-vdW-DF2 put the 7 from the gas 0.56 eV (77%) too low, the 5 splittings on the surface 0.29 eV (31%) too low and the 3 recombinations 0.28 eV (22%) too high. In rev-vdW-DF2, 29 differences between them of over 0.2 eV (0.87 on average) were 58% off, and 86% had the right sign. So rev-vdW-DF2 missed our pass mark (0.2 eV and 25%, with differences under 50% off and 85% right in sign). RPBE met it. Trends between faces are barely tested. No measured case had a halogen, a precursor or a large ligand, or was on Mo or a silicide.", "A random 162 steps were searched again on PET-MAD alone, about three times as hard and from another seed. In rev-vdW-DF2 its top was over 0.1 eV lower (about 14% of a typical barrier) in 24, and that much higher in 11. Only 10 of the lower ones were converged saddles that lead to the products, and those were at most 0.5 eV lower.", "As a test of the program alone, VASP made r²SCAN+rVV10 single points on the same structures for 1099 steps of smaller fragments without spin. Its barriers differed from our DFT code's by a mean 0.004 eV (0.6% of their mean size), and by at most 0.03."], "outcome": "In DFT a rough band between a minimum of the reactants and one of the products showed no saddle above both, so the top is the highest minimum on it.", "top_above_the_reactants_eV": {"rev-vdW-DF2": 1.57, "r²SCAN+rVV10": 1.59, "optB88-vdW": 1.53, "RPBE": 1.6, "range": "0.07 eV, 4% of their mean size (0.06 eV without RPBE)"}, "reaction_energy_eV": {"rev-vdW-DF2": 0.04, "r²SCAN+rVV10": -0.14, "optB88-vdW": 0.08, "RPBE": 0.02, "range": "0.22 eV, of values near zero (0.22 eV without RPBE)", "signs": "differ"}, "rates": {"about": "By transition-state theory, at kT/h over the highest in free energy of the top and the two sides, with no tunnelling, diffusion or count of equivalent paths. Where two fragments meet, a constant is per site, and is to be multiplied by both coverages. The adsorbate's atoms vibrate harmonically on a rigid slab, with imaginary modes and those under 50 cm⁻¹ raised to that, which understates the entropy of what is loosely bound.", "°C": [200, 300, 400], "forward": {"rev-vdW-DF2_zero_point_change_to_the_top_eV": -0.07, "rev-vdW-DF2_prefactor_over_the_top_at_300_°C_per_s": "1.5e+13", "log10_rate_constant_per_s": {"rev-vdW-DF2": [-2.9, 0.0, 2.1], "r²SCAN+rVV10": [-3.2, -0.2, 1.9], "optB88-vdW": [-2.5, 0.4, 2.4], "RPBE": [-3.2, -0.3, 1.8], "range": [0.7, 0.7, 0.6], "range_without_RPBE": [0.7, 0.6, 0.5]}}, "backward": {"rev-vdW-DF2_zero_point_change_to_the_top_eV": -0.02, "rev-vdW-DF2_prefactor_over_the_top_at_300_°C_per_s": "1.7e+13", "log10_rate_constant_per_s": {"rev-vdW-DF2": [-2.9, 0.0, 2.1], "r²SCAN+rVV10": [-5.0, -1.8, 0.6], "optB88-vdW": [-2.1, 0.7, 2.6], "RPBE": [-3.5, -0.5, 1.6], "range": [2.9, 2.5, 2.0], "range_without_RPBE": [2.9, 2.5, 2.0]}}}, "in_rev-vdW-DF2": {"apart": {"CH2C*": "C to 1 Mo and 2 Si; C to 1 Mo", "CH2*": "C to 2 Si", "C*": "C to 2 Mo and 3 Si"}, "along_the_path": {"before": {"eV_against_the_top_on_the_structures_mesh": -1.53, "parting_C1–C2_Å": 1.41, "bonded": "C to 1 Mo and 2 Si; C to 1 Mo"}, "top": {"eV_against_the_top_on_the_structures_mesh": 0.0, "parting_C1–C2_Å": 2.56, "bonded": "C to 1 Mo and 2 Si; C to 1 Mo and 1 Si"}, "after": {"eV_against_the_top_on_the_structures_mesh": 0.0, "parting_C1–C2_Å": 2.56, "bonded": "C to 1 Mo and 2 Si; C to 1 Mo and 1 Si"}}, "at_the_top": {"bonds_to_the_slab_Å": {"C1–Si(s)": [1.86, 1.89], "C1–Mo(s)": [2.0], "C2–Si(s)": [1.86], "C2–Mo(s)": [2.38]}, "own_bonds_Å": {"C2–H3": 1.09, "C2–H4": 1.1}, "bader_charge_e": -2.59, "bader_charges_e": {"C1": -1.71, "C2": -0.96, "H3": 0.04, "H4": 0.03}, "work_function_eV": {"clean": 5.07, "with_it": 4.9}, "d_band_centre_of_the_bonded_atoms_when_clean_eV": -0.1, "largest_move_of_a_slab_atom_Å": 0.42, "wavenumbers_cm-1": "201 308 354 511 548 593 673 804 871 1328 2985 3059", "structure_Å": "C1 0.00 0.00 0.32; C2 -2.13 -1.30 0.89; H3 -2.22 -0.51 1.64; H4 -1.51 -2.13 1.27; Mo(s) -1.29 -0.41 -1.15; Si(s) 1.25 -1.14 -0.46; Si(s) -0.08 1.88 0.16; Si(s) -3.72 -1.85 0.10"}}, "run_times": ["a search for a fragment's poses with the learned potential PET-MAD (64 atoms): 102 s on 16 vCPUs (AMD EPYC).", "a search for a step's saddles with the learned potential PET-MAD (64 atoms): 543 s on 16 vCPUs (AMD EPYC).", "rev-vdW-DF2 search for a saddle and its ends in our DFT code, with the learned potential PET-MAD choosing the steps (64 atoms): 518 s on 16 vCPUs (AMD EPYC).", "rev-vdW-DF2 relaxation of a slab in our DFT code (60 atoms): 35 s on 16 vCPUs (Intel Xeon).", "rev-vdW-DF2 single point on a slab in our DFT code, with a search for lower electronic states, 3 runs (60 to 64 atoms): 17 to 202 s each on 16 vCPUs (AMD EPYC).", "r²SCAN+rVV10 single point on a slab in our DFT code, with a search for lower electronic states, 2 runs (60 to 64 atoms): 61 to 64 s each on 16 vCPUs (AMD EPYC).", "optB88-vdW single point on a slab in our DFT code, with a search for lower electronic states, 2 runs (60 to 64 atoms): 29 to 101 s each on 16 vCPUs (AMD EPYC, Intel Xeon).", "RPBE single point on a slab in our DFT code, with a search for lower electronic states, 2 runs (60 to 64 atoms): 18 to 34 s each on 16 vCPUs (AMD EPYC, Intel Xeon).", "searches for saddles and their ends with a learned potential, and not DFT (64 atoms): 28 s on one shared H100.", "rev-vdW-DF2 force constants of an adsorbate by finite differences in our DFT code (64 atoms): 149 s on 16 vCPUs (AMD EPYC)."]}